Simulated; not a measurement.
{"formula": "ZnAl10O16", "space_group": "R3m", "property": "point defect", "of": {"defect": "Zn vacancy"}, "method": {"name": "HSE06 supercell at one k-point, with the atoms held where r²SCAN left them after a search in PBEsol, and corrected for its size", "program": "VASP 6.6.1, with our DFT code for the band gap and the permittivities, and pydefect 0.10.1 for the correction", "known_error": "This sort of defect wasn't checked systematically, but donors' levels deeper than 0.1 eV were 0.3 eV from measured ones on average, and anion vacancies' 0.5 eV; it binds localised holes less deeply than our study in r²SCAN, by up to 2 eV in the widest gaps."}, "notes": ["Charges from +4 to −2 were calculated, in a supercell of 81 atoms whose images lie 9.6 Å apart. There, at one mean-value k-point, away from Γ, VASP relaxed 35 defect structures with PBEsol, and then, with r²SCAN, the best at each charge that the defect held. A relaxation stops, often at its first step in the second functional, once it is predicted to gain under 4 meV more in the first or 8 meV in the second, and that gain is counted. One that runs out of steps may have up to 50 meV left. The size correction (after Kumagai and Oba) uses a static permittivity of 8.4 to 8.6 by axis.", "VASP then ran HSE06 on six of the defect's structures and on the perfect cell, with the atoms held. Those are the states that were stable in r²SCAN or might become so, and the hybrid hasn't tested any other charge. The valence-band top is the perfect cell's highest level, moved by r²SCAN's step from its k-point to the true top, and the gap of 6.4 eV is HSE06's by our DFT code.", "At a charge of 0 or above, the vacancy's holes can bond the anions around it in many ways. So further starting structures brought those anions together, or moved one towards the empty site. The most promising new structures, if any, were also relaxed in r²SCAN, and count where it finds them clearly lower. A still lower one isn't ruled out.", "But for a few atoms, the crystal's cell is nearly 2 copies of a smaller one. The smaller cell's bands and phonon branches are folded into this one's zone, so a gap may be direct, or a state or mode lie at Γ, only by that folding.", "Each charge's spin was chosen at a k-point that splits degenerate levels, and in PBEsol unless another came close there, so a higher one may be the true one. Only the nearest neighbours are listed, so longer bonds may be left out.", "The remaining notes are on the crystal's structure and ground state.", "The gap in r²SCAN is typically 20 to 30% too narrow, by our tests."], "caution": "Some of these results are doubtful; see the notes after them.", "structure": {"cell": {"a": 5.656, "c": 27.116}, "sites": [["Zn", "3a", 0, 0, 0.0002], ["Al", "3a", 0, 0, 0.1185], ["Al", "3a", 0, 0, 0.3118], ["Al", "3a", 0, 0, 0.5001], ["Al", "3a", 0, 0, 0.6213], ["Al", "9b", 0.1615, 0.8385, 0.8895], ["Al", "9b", 0.1686, 0.8314, 0.3968], ["O", "3a", 0, 0, 0.1874], ["O", "3a", 0, 0, 0.4344], ["O", "3a", 0, 0, 0.6878], ["O", "3a", 0, 0, 0.9273], ["O", "9b", 0.1542, 0.8458, 0.2676], ["O", "9b", 0.165, 0.835, 0.7629], ["O", "9b", 0.166, 0.834, 0.5237], ["O", "9b", 0.1875, 0.8125, 0.0217]], "relaxed_in": "r²SCAN", "starting_structure": "a calculated one from the Materials Project"}, "values": {"host_band_gap_eV": 6.41, "stable_charges": null, "transition_levels": [{"charges": "+4/+2", "above_valence_band_eV": null, "below_conduction_band_eV": null}, {"charges": "+2/+1", "above_valence_band_eV": null, "below_conduction_band_eV": null}, {"charges": "+1/-1", "above_valence_band_eV": null, "below_conduction_band_eV": null}, {"charges": "-1/-2", "above_valence_band_eV": 1.83, "below_conduction_band_eV": 4.58}]}, "ground_state": {"method": "r²SCAN", "program": "our DFT code", "energy_above_hull_meV_per_atom": 29, "magnetic_order": "none"}, "notes_on_the_results": {"notes": ["As the Fermi level rises through the gap, the defect's charge seems to go from +4 to +2, then +1, then −1, then −2. (+4/+2) isn't settled, and came out 0.41 eV above the valence-band top and 6.00 eV below the conduction-band bottom. It takes more than one electron at once (negative U), and there the charge +3 lies 0.41 eV higher. (+2/+1) isn't settled, and came out 1.17 eV above the valence-band top and 5.24 eV below the conduction-band bottom. (+1/−1) isn't settled: at a charge of 0, a further hole may well be held like the one before it, but this method can't show by how much. Whatever that state's energy, the charges +1 and −1 cross 1.17 eV above the valence-band top and 5.24 eV below the conduction-band bottom, so the acceptor level is at least that deep. The charge of +1 may not be stable at all, since the state at a charge of 0 may lie lower. (−1/−2) lies 1.83 eV above the valence-band top and 4.58 eV below the conduction-band bottom.", "Counting from the valence-band top, the study from r²SCAN's energies, in the same gap, has (+4/+2) at 0.17 eV; (+2/−1) unsettled at 1.00 eV; (−1/−2) at 2.67 eV. That study's energy at a charge of −1 isn't plain r²SCAN's, whose self-interaction tends to spread a carrier. The trapped hole's energy is taken from its orbital, as calculated in the same structure without that carrier. Not all of that study's levels are settled.", "At a charge of −2, its 4 nearest O (at first 1.93 to 1.98 Å away) move about 0.05 Å outwards. At a charge of −1, with one unpaired electron and 69% of the atoms' spin on one O, its 4 nearest O (at first 1.93 to 1.98 Å away) move about 0.05 Å outwards. At a charge of +1, with one unpaired electron and 73% of the atoms' spin on one O, one O atom nearby moves 2.3 Å, into the empty site, and then has 1 O at 1.40 Å. At a charge of +2, with two unpaired electrons and 50% of the atoms' spin on one O, one O atom nearby moves 2.0 Å, into the empty site, and then has 1 O at 1.34 Å. At a charge of +4, one O atom nearby moves 1.8 Å, into the empty site, and then has 2 O at 1.33 to 1.48 Å, while one other O atom moves 1.8 Å towards the site, and 4 atoms have between them formed 3 O–O bonds of 1.33 to 1.48 Å.", "At a charge of +2, HSE06 leaves a force of 1.3 eV/Å, net of any in the perfect cell, on an atom, so that state might gain up to some tenths of an eV by relaxing. With self-interaction taken out, the study in r²SCAN traps a hole 2.67 eV from the valence-band top, at a charge of −1. Methods can differ by half an eV or more on such a carrier, even on one structure.", "HSE06 often makes so wide a gap too narrow, by a few tenths of an eV or, in the widest, by over 2 eV, so levels may lie further from one edge or both than is given, and one just inside the true gap may be missed."]}, "run_times": {"this_property": ["Our DFT code, r²SCAN single point (27 atoms, 32 k-points): 10 s on 4 vCPUs (Intel Xeon Platinum 8488C).", "Our DFT code, HSE06 single point with band energies (27 atoms, 25 k-points, bands at 1 k-point): 41 s on 16 vCPUs (AMD EPYC).", "Our DFT code, r²SCAN single point with band energies (27 atoms, 108 k-points, bands at 4 k-points): 18 s on 4 vCPUs (AMD EPYC).", "Our DFT code, r²SCAN DFPT Γ-point phonons, permittivity and Born charges with their ground state (27 atoms, 32 k-points, further k-points of its own for the field's response): 43 s on 16 vCPUs (AMD EPYC).", "pydefect, finite-size charge corrections, 46 runs: 2 to 5 s each on 4 vCPUs (AMD EPYC), summing to 1.7 min.", "Its runs, timed or not, include those on the perfect crystal, and the semilocal search for the defect's structures."]}}